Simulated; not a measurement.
{"material": "amorphous Hf₇₅Si₁₃Ge₁₂ oxide", "nominal_atomic_percent": {"Ge": 4.0, "Hf": 25.0, "O": 66.67, "Si": 4.33}, "how_its_cells_were_made": "The learned potential PET-MAD-S 1.6 cooled 6 melts of about 100 atoms (starting temperature 4200 to 4400 K) at 93 to 97 K/ps, with its pressure corrected to DFT's, to 45% of their starting temperature, and then to 300 K in a few ps. VASP, in r²SCAN+rVV10 without spin, then relaxed each glass's atoms and volume at 0 K. Springs kept the hot anions from pairing. So fast a quench leaves more disorder than a real glass has, and the composition may really crystallise or unmix.", "cell": "Number 3 of 6. One cell's values scatter about the glass's.", "atoms_in_the_cell": {"Ge": 4, "Hf": 25, "O": 66, "Si": 4}, "structure": {"method": "A learned potential's quench, last relaxed in r²SCAN+rVV10 by our DFT code.", "cubic_cell_side_angstrom": 10.74, "positions_angstrom": {"Ge": [[5.41, 6.42, 2.28], [10.09, 10.61, 4.65], [5.06, 3.77, 6.02], [3.56, 0.83, 1.34]], "Hf": [[9.28, 5.22, 1.63], [10.48, 7.35, 4.59], [4.12, 10.18, 6.08], [5.04, 7.03, 7.46], [7.44, 9.21, 6.27], [7.21, 1.65, 5.53], [8.78, 9.33, 9.19], [8.31, 8.2, 1.91], [9.2, 2.12, 2.16], [3.35, 3.88, 1.01], [0.87, 1.7, 10.08], [3.48, 7.74, 0.23], [2.76, 5.13, 9.04], [0.75, 10.37, 1.94], [9.95, 1.03, 7.54], [7.34, 6.26, 5.0], [5.22, 2.47, 9.1], [6.63, 0.03, 1.01], [2.01, 6.87, 6.41], [2.14, 2.47, 6.81], [9.81, 6.45, 7.86], [6.34, 3.28, 2.73], [6.68, 5.45, 10.25], [10.37, 3.9, 5.31], [2.84, 2.43, 3.85]], "O": [[3.47, 5.7, 7.1], [10.26, 10.59, 9.23], [8.99, 2.4, 6.21], [6.51, 6.35, 8.57], [4.0, 1.98, 10.74], [4.23, 0.47, 8.05], [8.97, 5.05, 9.18], [4.83, 10.44, 1.7], [8.14, 6.68, 0.61], [9.99, 7.7, 9.52], [8.44, 8.03, 7.66], [3.36, 8.36, 6.76], [6.72, 7.21, 3.09], [7.21, 3.31, 9.58], [4.33, 9.36, 10.13], [3.4, 3.7, 5.47], [2.88, 5.7, 0.34], [8.56, 8.04, 5.0], [4.81, 4.79, 2.45], [10.41, 0.91, 3.3], [4.41, 2.32, 2.36], [6.11, 0.54, 9.7], [7.74, 10.01, 2.46], [2.21, 8.93, 2.08], [7.28, 4.51, 1.38], [7.63, 9.24, 0.07], [5.79, 5.35, 6.13], [5.63, 2.75, 4.67], [3.53, 3.29, 8.11], [3.85, 6.91, 9.17], [9.37, 6.69, 3.02], [6.09, 7.77, 5.8], [1.29, 1.3, 8.19], [4.89, 4.3, 10.06], [2.05, 0.35, 0.37], [7.27, 1.86, 1.31], [1.96, 7.6, 4.4], [1.63, 8.1, 10.4], [9.81, 3.81, 3.1], [2.37, 0.76, 2.75], [9.04, 5.59, 6.05], [5.98, 2.69, 7.13], [3.85, 9.43, 4.26], [10.25, 8.74, 1.12], [0.09, 6.12, 0.75], [10.7, 9.23, 3.72], [0.55, 3.64, 7.06], [3.1, 1.06, 5.59], [5.48, 6.79, 0.57], [1.11, 6.03, 8.2], [9.79, 2.43, 9.03], [8.42, 10.66, 5.1], [9.47, 3.46, 0.49], [0.14, 7.73, 6.55], [7.21, 4.68, 3.93], [0.74, 5.59, 5.1], [0.26, 0.13, 6.08], [3.93, 7.36, 2.52], [5.79, 9.11, 7.94], [7.8, 2.07, 3.68], [1.85, 3.45, 10.24], [6.03, 10.72, 5.75], [8.22, 10.66, 7.67], [10.37, 1.02, 0.87], [1.12, 2.61, 4.87], [2.09, 3.59, 2.44]], "Si": [[5.08, 10.17, 8.97], [8.82, 3.51, 9.69], [0.2, 7.59, 0.11], [2.99, 8.4, 3.4]]}}, "density": {"method": "The volume that VASP's r²SCAN+rVV10 gave after the learned potential's quench.", "known_error": "It was 4% from the measured density (root mean square) in 45 oxide glasses and dense films.", "g_per_cm3": 7.94}, "thermal_conductivity": {"method": "Calculated by the harmonic theory of Allen and Feldman, in r²SCAN+rVV10 without spin, by our plane-wave PAW DFT code. That relaxed the cell's atoms again at its volume, to 0.003 eV/Å, and found its force constants by perturbation theory, at 500 eV and Γ. They were interpolated to 4×4×4 wavevectors, with the long-ranged forces of the Born charges. A mode's diffusivity sums its couplings to the others by the heat flux, and we gave that sum's delta function a Gaussian's standard deviation of 1.2 meV, which is four spacings of the lower half of the modes. The modes have Bose–Einstein statistics, and the structure is frozen at every temperature. Anharmonicity, the long free paths of sound waves, any electrons' heat and a film's interfaces are left out.", "known_error": "It usually reads low, and it failed its check on films. For about 55 bulk oxide glasses at room temperature, it gave a median 0.8 of the measured value, and 0.65 to 1.1 for eight in ten. About a quarter of those were measured as diffusivities, which we multiplied by our own heat capacities. For 19 oxide and nitride films the median was 0.8 too, but that range was 0.5 to 1.6, and it predicted the changes between one laboratory's films no better than assuming none. In–Zn and In–Ga–Zn oxides read 0.45 to 0.75, and no oxide of Hf or Zr could be checked. Other temperatures are nearly unchecked, and the cold values can be much lower still, as Si₃N₄'s was at 100 K.", "at_300_k_w_per_m_k": 0.73, "along_x_y_and_z_at_300_k_w_per_m_k": [0.679, 0.75, 0.76], "by_temperature_w_per_m_k": {"100 K": 0.365, "150 K": 0.498, "200 K": 0.6, "250 K": 0.675, "300 K": 0.73, "400 K": 0.8, "500 K": 0.839, "600 K": 0.863}}, "dielectric_response": {"method": "Perturbation theory in r²SCAN+rVV10 by our DFT code, on a shifted 2×2×2 mesh, with the ions' part from the harmonic modes at Γ. One soft mode can dominate that part in a cell.", "known_error": "These weren't themselves checked against measurements. In 356 oxide cells both constants were a median 2% above those of a method in VASP, whose static constant erred by about 25% against measured oxides. That one was 1.6 to 1.8 times too high for five of nine films with much La or Zr, and only 0.4 to 0.6 of the four highest measured constants, those of Nb₂O₅, SrTa₂O₆, LaLuO₃ and a bismuth borate.", "electronic_dielectric_constant": 3.95, "static_dielectric_constant": 15.6, "mean_born_charges_e": {"Ge": 3.59, "Hf": 4.94, "O": -2.31, "Si": 3.62}}, "run_times": ["r²SCAN+rVV10 relaxation, perturbation theory with a field and Allen–Feldman sums in our DFT code (99 atoms): 791 s on 16 vCPUs (AMD EPYC)."]}